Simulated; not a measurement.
{"formula": "AcAlTeO6", "space_group": "P-31c", "property": "effective masses", "method": {"name": "r²SCAN without spin–orbit coupling or phonons, as the bare bands' conductivity masses, averaged over each edge's carriers at 300 K", "program": "The DFT code and BoltzTraP2 26.3.1"}, "notes": ["A carrier's mass is the harmonic mean over directions.", "The distance to the next band is the least at one k-point, among the states within 0.1 eV of the edge.", "Spin–orbit coupling on its heavy atoms can change the masses markedly.", "Coordinates of k are in the reciprocal axes of the conventional cell.", "The remaining notes are on the crystal's structure and ground state.", "The gap in r²SCAN is typically 20 to 30% too narrow, by our tests."], "caution": "Some of these results are doubtful; see the notes after them.", "values": {"electron_mass_mₑ": 0.54, "electron_masses_by_direction_mₑ": {"in the ab plane": 0.49, "along c": 0.68}, "electron_density_of_states_mass_mₑ": 0.53, "effective_density_of_conduction_states_at_300_K_per_cm3": 9.6e+18, "conduction_bottom_at": "Γ", "distance_to_the_next_conduction_band_eV": 0.49, "hole_mass_mₑ": 3.1, "hole_masses_by_direction_mₑ": {"in the ab plane": 2.7, "along c": 4.5}, "hole_density_of_states_mass_mₑ": 12, "effective_density_of_valence_states_at_300_K_per_cm3": 1.1e+21, "valence_top_at": "near k = (0.14, 0.14, 0.2)", "distance_to_the_next_valence_band_eV": 0.0}, "structure": {"cell": {"a": 5.098, "c": 10.836}, "sites": [["Al", "2c", "1/3", "2/3", 0.25], ["Ac", "2b", 0, 0, 0], ["Te", "2d", "2/3", "1/3", 0.25], ["O", "12i", 0.0015, 0.3828, 0.1504]], "relaxed_in": "r²SCAN", "starting_structure": "a calculated one from the Alexandria database"}, "ground_state": {"method": "r²SCAN", "program": "dft", "energy_above_hull_meV_per_atom": 0, "magnetic_order": "none"}, "notes_on_the_results": {"notes": ["The valence band comes within 0.02 eV of its top at a point near k = (0.25, 0, 0) too."], "on_the_method": {"known_error": "We have no test on bands as narrow as its holes', whose masses depend strongly on the functional, and whose real carriers often hop as small polarons, while in our tests the electrons' masses of 12 semiconductors were 8% off HSE06's."}}, "run_times": {"this_property": ["r²SCAN single point with band energies, 2 runs (18 atoms, 48 k-points): 16 s (bands at 1 k-point) and 38 s (bands at 35 k-points) on 4 vCPUs (Intel Xeon).", "r²SCAN single point with band energies, 5 runs (18 atoms, 48 k-points): from 27 s (bands at 217 k-points) to 54 s (bands at 320 k-points) on 16 vCPUs (Intel Xeon), summing to 3.3 min.", "BoltzTraP2, band interpolation and Boltzmann transport (18 atoms, 9 bands, 622 irreducible k-points): 30 s on 4 vCPUs (Intel Xeon).", "Together these used 58 vCPU-minutes."]}}